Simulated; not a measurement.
{"material": "Yb on ZnO(10-10)", "family": "contacts to zinc oxide and gallium oxide", "design": {"semiconductor": "ZnO", "face": "(10-10)", "contact": "Yb"}, "name": "Yb on ZnO(10-10)", "semiconductor": "ZnO", "semiconductor_face": "(10-10)", "contact": "Yb", "contact_structure": "fcc", "contact_space_group": "Fm-3m", "spin": "none, so any magnetic order is left out", "terminating_element": null, "segregated_element": null, "method": "Periodic cells of alternating semiconductor and contact, each with two interfaces and its own orientation of the contact, which takes the strain. The learned potential PET-MAD chose each cell's endings and arrangement. Our DFT code then relaxed all but the semiconductor's middle in r²SCAN (PAW, 480 eV). That build's own runs of the bulk crystals set its energies and levels against tables of the crystals' lattices, energies of formation and HSE06 band edges. Those tables and the comparison with measurements were made beforehand, with older builds of our DFT code. A barrier joins r²SCAN's Fermi level to the bulk's HSE06 band edges through the electrostatic potential in that middle, with spin–orbit coupling in the valence edge. It and the interface energy are means of the cell's two interfaces. The interface energy is against the bulk semiconductor and the strained contact, whose strain energy is the learned potential's, at the chemical potentials given, which are in the middle of any range that is left free, and against the pure element for any added atoms. That with no reservoir has each cell at the potentials that favour it least, of those that the two crystals allow. A relaxation has settled once its forces are under 0.12 eV/Å and the next step promises under 0.03 eV, or once they are under 0.35 eV/Å and two steps have gained under 0.03 eV.", "check_against_measurements": {"summary": "This method failed its comparison with measurements on such contacts. Against published electron barriers of 28 contacts on ZnO and β-Ga₂O₃, it was 0.57 eV off (root mean square), and 0.28 eV too low on average. The difference between two contacts was 0.75 eV off, which is worse than the 0.25 eV of predicting none, as it makes barriers vary with the metal far more than measured ones do. Compounds and interface energies are unchecked. That comparison came before the search was made to favour stoichiometric faces, and a rerun of most of its cases was still worse than predicting none. The calculated gaps of ZnO and β-Ga₂O₃ are only 2.50 and 4.19 eV, against a measured 3.35 (as quoted in Allen's thesis, University of Canterbury, 2008) and 4.88 (as quoted by Mock et al., Physical Review B 96, 245205, 2017), so hole barriers are probably too low. So these values are this method's, and aren't known to be a real contact's.", "properties": {}}, "notes": ["every interface is clean and at 0 K; the search lets the outer 3 to 4 Å of each crystal mix, which for a reactive metal can take up most or all of the contact, as that may be only 11 Å thick", "the search is short and can miss the lowest arrangement, and the barriers have no image lowering or band bending", "the k-mesh is shifted to leave out the zone's centre, so states at a band's very edge aren't sampled; a negative barrier means that the Fermi level lies in the band, and its size is rough", "VASP supplied the band edges' small steps from the k-mesh to the true extrema, and the spin–orbit shift", "in choosing the cells, any more or less O than a stoichiometric face has was priced at whichever end of the semiconductor's range of chemical potentials favours it least"], "caution": "Some of these results are doubtful; see the notes after them.", "electron_barrier_eV": -0.13, "hole_barrier_eV": 2.63, "hse06_band_gap_eV": 2.5, "interface_energy_J_per_m2": null, "interface_energy_with_no_reservoir_J_per_m2": null, "values_are": "means over the cells", "cells_without_a_result": 0, "barrier_standard_error_eV": 0.23, "barrier_standard_error_is": "from the difference between a cell's two interfaces", "chemical_potentials_against_the_elements_eV": {"Zn": -1.64, "O": -1.64, "Yb": 0.0}, "cells": [{"contact_face": "(111)", "contact_strains_percent": [1.7, -5.3], "area_angstrom2": 33.8, "formula": "O34Yb14Zn28", "electron_barrier_eV": -0.22, "hole_barrier_eV": 2.72, "interface_energy_J_per_m2": null, "rough_electron_barriers_at_the_semiconductors_upper_and_lower_faces_from_the_field_in_its_middle_eV": [0.44, -0.88], "k_mesh": [6, 6, 1], "largest_force_eV_per_angstrom": 0.111, "relaxation_settled": true, "thickest_mixed_layer_angstrom": 6.2, "contact_atoms": 14, "contact_atoms_over_3.6_angstrom_from_the_semiconductors": 0, "structure_from_the_learned_potential": {"lattice_angstrom": [[3.239, 5.226, 0.0], [-3.239, 5.226, 0.0], [1.649, -1.114, 34.046]], "species": ["O", "O", "O", "Zn", "Yb", "Yb", "O", "O", "Zn", "O", "Zn", "O", "Zn", "O", "Zn", "Zn", "O", "Zn", "O", "Zn", "O", "Zn", "O", "Zn", "O", "Zn", "O", "Zn", "O", "Zn", "O", "Zn", "O", "Zn", "O", "Zn", "O", "Zn", "O", "Zn", "O", "Zn", "O", "Zn", "O", "Zn", "O", "O", "Zn", "Zn", "O", "Zn", "O", "O", "Zn", "Zn", "Zn", "Zn", "O", "O", "Yb", "Yb", "Yb", "O", "O", "O", "Yb", "Yb", "Yb", "O", "Yb", "Yb", "Yb", "Yb", "Yb", "Yb"], "cartesian_positions_angstrom": [[1.774, 7.452, -11.526], [-1.481, 8.902, -11.676], [-1.249, 5.554, -11.699], [-1.197, 5.536, -9.799], [1.67, 7.276, -9.22], [1.682, 3.616, -9.386], [-0.028, 0.259, -9.483], [0.012, 3.099, -7.614], [-0.138, 5.205, -7.628], [0.039, 8.358, -7.599], [-3.145, 5.155, -7.457], [1.587, 5.818, -6.718], [1.628, 2.554, -6.516], [-1.612, 5.796, -6.476], [-1.603, 2.602, -6.435], [1.614, 5.246, -4.711], [1.622, 3.26, -4.711], [-1.618, 5.226, -4.593], [-1.618, 3.249, -4.654], [-0.0, 2.62, -3.74], [-0.0, 0.64, -3.74], [-0.0, 7.846, -3.74], [-0.0, 5.866, -3.74], [-0.0, 0.008, -1.87], [-0.0, 8.479, -1.87], [-0.0, 5.233, -1.87], [-0.0, 3.253, -1.87], [1.619, 2.62, -0.935], [-1.619, 5.866, -0.935], [-1.619, 2.62, -0.935], [1.619, 5.866, -0.935], [-1.619, 5.233, 0.935], [-1.619, 3.253, 0.935], [1.619, 5.233, 0.935], [1.619, 3.253, 0.935], [-0.0, 7.846, 1.87], [-0.0, 5.866, 1.87], [-0.0, 2.62, 1.87], [-0.0, 0.64, 1.87], [-0.0, 5.233, 3.74], [-0.0, 3.253, 3.74], [-0.0, 0.008, 3.74], [-0.0, 8.479, 3.74], [-1.612, 2.572, 4.584], [1.62, 5.825, 4.72], [1.607, 2.629, 4.644], [-1.611, 5.878, 4.689], [-1.637, 3.245, 6.447], [-1.614, 5.217, 6.53], [1.675, 5.228, 6.601], [1.569, 3.242, 6.585], [-0.01, 7.73, 7.167], [0.054, 0.632, 7.499], [0.034, 5.846, 7.546], [-0.056, 2.67, 7.53], [-0.475, 5.238, 9.375], [0.386, 0.822, 9.475], [-1.33, 2.808, 9.572], [0.588, 7.97, 10.944], [0.452, 4.52, 10.96], [1.67, 2.754, 11.787], [-1.617, 4.483, 12.085], [1.561, 6.201, 12.021], [2.657, 4.493, 13.447], [-0.623, 2.724, 13.501], [-0.604, 6.244, 13.478], [0.525, 4.504, 14.86], [0.49, 7.928, 14.871], [0.41, 1.019, 14.875], [1.56, 6.214, 16.327], [-0.576, 6.208, 17.99], [2.547, 4.547, 18.01], [-0.725, 2.682, 17.998], [1.384, 2.665, 21.313], [1.438, 6.199, 21.341], [-1.847, 4.455, 21.942]]}, "structure_relaxed_in_r2scan": {"lattice_angstrom": [[3.239, 5.226, 0.0], [-3.239, 5.226, 0.0], [0.99, -2.447, 33.393]], "species": ["O", "O", "O", "Zn", "Yb", "Yb", "O", "O", "Zn", "O", "Zn", "O", "Zn", "O", "Zn", "Zn", "O", "Zn", "O", "Zn", "O", "Zn", "O", "Zn", "O", "Zn", "O", "Zn", "O", "Zn", "O", "Zn", "O", "Zn", "O", "Zn", "O", "Zn", "O", "Zn", "O", "Zn", "O", "Zn", "O", "Zn", "O", "O", "Zn", "Zn", "O", "Zn", "O", "O", "Zn", "Zn", "Zn", "Zn", "O", "O", "Yb", "Yb", "Yb", "O", "O", "O", "Yb", "Yb", "Yb", "O", "Yb", "Yb", "Yb", "Yb", "Yb", "Yb"], "cartesian_positions_angstrom": [[1.886, 7.445, -11.53], [-1.379, 8.952, -11.552], [-0.046, 5.637, -13.89], [-0.762, 5.599, -10.103], [1.666, 7.483, -9.265], [1.655, 3.584, -9.311], [-0.46, 0.325, -9.398], [0.017, 3.064, -7.66], [-0.1, 5.331, -7.708], [0.035, 8.444, -7.62], [-3.19, 5.274, -7.498], [1.574, 5.864, -6.608], [1.64, 2.575, -6.532], [-1.612, 5.822, -6.519], [-1.598, 2.636, -6.466], [1.612, 5.248, -4.714], [1.622, 3.255, -4.71], [-1.616, 5.245, -4.642], [-1.618, 3.264, -4.662], [0.0, 2.62, -3.74], [0.0, 0.64, -3.74], [0.0, 7.846, -3.74], [0.0, 5.866, -3.74], [0.0, 0.008, -1.87], [0.0, 8.479, -1.87], [0.0, 5.233, -1.87], [0.0, 3.253, -1.87], [1.619, 2.62, -0.935], [-1.619, 5.866, -0.935], [-1.619, 2.62, -0.935], [1.619, 5.866, -0.935], [-1.619, 5.233, 0.935], [-1.619, 3.253, 0.935], [1.619, 5.233, 0.935], [1.619, 3.253, 0.935], [0.0, 7.846, 1.87], [0.0, 5.866, 1.87], [0.0, 2.62, 1.87], [0.0, 0.64, 1.87], [0.0, 5.233, 3.74], [0.0, 3.253, 3.74], [0.0, 0.008, 3.74], [0.0, 8.479, 3.74], [-1.621, 2.64, 4.692], [1.623, 5.885, 4.642], [1.62, 2.614, 4.675], [-1.622, 5.862, 4.673], [-1.615, 3.265, 6.55], [-1.619, 5.25, 6.565], [1.653, 5.289, 6.508], [1.617, 3.288, 6.519], [-0.056, 7.937, 7.584], [0.007, 0.662, 7.522], [0.015, 5.953, 7.417], [0.056, 2.642, 7.549], [0.395, 4.98, 9.085], [-0.227, -0.133, 9.392], [-1.569, 3.377, 9.294], [-0.12, 7.461, 12.044], [0.115, 4.1, 12.189], [1.309, 2.701, 10.824], [-2.109, 4.162, 12.007], [1.437, 5.902, 12.017], [2.562, 4.498, 13.662], [-1.212, 2.203, 14.014], [-0.999, 5.669, 15.055], [0.161, 3.914, 14.364], [-0.13, 7.613, 14.29], [-0.067, 0.679, 15.163], [1.877, 5.794, 17.023], [-0.351, 5.806, 17.174], [2.457, 3.985, 18.114], [-0.672, 2.38, 18.177], [0.893, 1.378, 20.928], [0.856, 4.895, 20.998], [-2.426, 3.127, 21.804]]}}, {"contact_face": "(100)", "contact_strains_percent": [0.5, -6.6], "area_angstrom2": 50.8, "formula": "O52Yb21Zn48", "electron_barrier_eV": -0.06, "hole_barrier_eV": 2.56, "interface_energy_J_per_m2": null, "rough_electron_barriers_at_the_semiconductors_upper_and_lower_faces_from_the_field_in_its_middle_eV": [-0.24, 0.12], "k_mesh": [6, 4, 1], "largest_force_eV_per_angstrom": 0.114, "relaxation_settled": true, "thickest_mixed_layer_angstrom": 5.1, "contact_atoms": 21, "contact_atoms_over_3.6_angstrom_from_the_semiconductors": 1, "structure_from_the_learned_potential": {"lattice_angstrom": [[0.0, 5.226, 0.0], [-9.716, 0.0, 0.0], [3.925, 2.626, 37.089]], "species": ["Zn", "Yb", "Yb", "Yb", "Yb", "O", "O", "O", "O", "O", "O", "O", "Yb", "Yb", "Yb", "Yb", "Zn", "Zn", "O", "Zn", "O", "Zn", "Zn", "Zn", "Zn", "Zn", "Zn", "O", "O", "Zn", "O", "O", "O", "O", "Zn", "Zn", "Zn", "Zn", "O", "Zn", "O", "Zn", "O", "Zn", "O", "Zn", "O", "Zn", "O", "Zn", "O", "Zn", "O", "Zn", "O", "Zn", "O", "Zn", "O", "Zn", "O", "Zn", "O", "Zn", "O", "Zn", "O", "Zn", "O", "Zn", "O", "Zn", "O", "Zn", "O", "Zn", "O", "Zn", "O", "Zn", "O", "Zn", "O", "Zn", "O", "Zn", "Zn", "Zn", "O", "O", "O", "O", "O", "O", "Zn", "Zn", "Zn", "Zn", "Zn", "Yb", "O", "Zn", "Zn", "O", "Yb", "Yb", "O", "O", "Yb", "Yb", "O", "O", "O", "Yb", "Yb", "Yb", "Yb", "Yb", "Yb", "Yb", "Yb"], "cartesian_positions_angstrom": [[-6.601, 5.366, -16.841], [-6.649, 2.755, -14.876], [-4.143, 0.162, -14.919], [-1.668, 2.785, -15.014], [-9.008, 0.14, -14.909], [-1.708, 0.172, -14.922], [-4.155, 2.777, -14.929], [-9.022, 2.751, -14.719], [-6.588, 2.798, -12.562], [-1.743, 2.821, -12.609], [-4.199, 0.227, -12.538], [-8.957, 0.168, -12.484], [-1.74, 0.208, -12.467], [-8.925, 2.692, -12.326], [-4.226, 2.749, -12.312], [-6.568, 0.015, -11.759], [-1.546, 3.136, -10.504], [-9.295, 4.82, -10.071], [-4.908, 3.459, -10.151], [-4.252, 5.266, -9.748], [-6.075, 0.765, -9.517], [-1.766, 0.664, -9.504], [-6.649, 2.678, -9.451], [-9.253, 2.327, -9.223], [-3.468, 2.511, -9.13], [-6.471, 5.27, -7.653], [-9.699, 5.228, -7.536], [-6.493, 3.282, -7.535], [-9.695, 3.218, -7.475], [-3.224, 5.238, -7.377], [-3.286, 3.25, -7.351], [-8.066, 0.627, -6.608], [-1.58, 0.62, -6.508], [-4.891, 0.633, -6.554], [-1.594, 2.612, -6.525], [-8.057, 2.624, -6.521], [-4.957, 2.618, -6.496], [-4.868, 0.01, -4.661], [-4.865, 3.257, -4.658], [-1.615, -0.008, -4.62], [-1.618, 3.245, -4.672], [-8.09, 0.02, -4.694], [-8.095, 3.259, -4.678], [-6.478, 2.62, -3.74], [-6.478, 0.64, -3.74], [-3.239, 2.62, -3.74], [-3.239, 0.64, -3.74], [0.0, 2.62, -3.74], [0.0, 0.64, -3.74], [-3.239, 0.008, -1.87], [-3.239, 3.253, -1.87], [0.0, 0.008, -1.87], [0.0, 3.253, -1.87], [-6.478, 0.008, -1.87], [-6.478, 3.253, -1.87], [-4.858, 2.62, -0.935], [-4.858, 0.64, -0.935], [-1.619, 2.62, -0.935], [-1.619, 0.64, -0.935], [-8.097, 2.62, -0.935], [-8.097, 0.64, -0.935], [-1.619, 0.008, 0.935], [-1.619, 3.253, 0.935], [-8.097, 0.008, 0.935], [-8.097, 3.253, 0.935], [-4.858, 0.008, 0.935], [-4.858, 3.253, 0.935], [-3.239, 2.62, 1.87], [-3.239, 0.64, 1.87], [0.0, 2.62, 1.87], [0.0, 0.64, 1.87], [-6.478, 2.62, 1.87], [-6.478, 0.64, 1.87], [0.0, 0.008, 3.74], [0.0, 3.253, 3.74], [-6.478, 0.008, 3.74], [-6.478, 3.253, 3.74], [-3.239, 0.008, 3.74], [-3.239, 3.253, 3.74], [-1.618, 2.619, 4.649], [-1.621, 0.64, 4.664], [-8.095, 2.629, 4.672], [-8.102, 0.653, 4.636], [-4.862, 2.622, 4.666], [-4.846, 0.642, 4.678], [-8.104, 5.214, 6.455], [-1.659, 5.206, 6.484], [-4.808, 5.251, 6.543], [-1.624, 3.224, 6.562], [-4.856, 3.26, 6.577], [-8.12, 3.239, 6.594], [-9.712, 0.614, 7.398], [-6.486, 0.662, 7.31], [-3.194, 0.616, 7.534], [-3.234, 2.609, 7.469], [-9.726, 2.619, 7.54], [-6.485, 2.627, 7.504], [-0.625, 0.102, 9.164], [-3.072, 0.993, 9.599], [-6.717, 0.181, 9.509], [-6.442, 2.876, 9.542], [-4.367, 3.235, 9.707], [-10.204, 2.769, 10.011], [-4.541, 5.088, 10.298], [-7.223, 2.81, 11.781], [-9.833, 0.192, 12.034], [-7.349, 0.233, 11.788], [-9.794, 2.807, 12.166], [-2.621, 2.802, 12.549], [-4.973, 0.189, 12.572], [-5.012, 2.779, 12.863], [-2.504, 0.172, 12.842], [-2.216, 2.784, 15.0], [-9.467, 2.799, 14.587], [-7.804, 0.177, 16.508], [-5.099, 2.795, 15.362], [-2.291, 0.184, 15.142], [-10.254, 0.176, 19.622], [-7.404, 2.794, 19.204], [-4.452, 0.168, 18.869], [-1.776, 2.792, 17.427]]}, "structure_relaxed_in_r2scan": {"lattice_angstrom": [[0.0, 5.226, 0.0], [-9.716, 0.0, 0.0], [3.723, 2.589, 35.654]], "species": ["Zn", "Yb", "Yb", "Yb", "Yb", "O", "O", "O", "O", "O", "O", "O", "Yb", "Yb", "Yb", "Yb", "Zn", "Zn", "O", "Zn", "O", "Zn", "Zn", "Zn", "Zn", "Zn", "Zn", "O", "O", "Zn", "O", "O", "O", "O", "Zn", "Zn", "Zn", "Zn", "O", "Zn", "O", "Zn", "O", "Zn", "O", "Zn", "O", "Zn", "O", "Zn", "O", "Zn", "O", "Zn", "O", "Zn", "O", "Zn", "O", "Zn", "O", "Zn", "O", "Zn", "O", "Zn", "O", "Zn", "O", "Zn", "O", "Zn", "O", "Zn", "O", "Zn", "O", "Zn", "O", "Zn", "O", "Zn", "O", "Zn", "O", "Zn", "Zn", "Zn", "O", "O", "O", "O", "O", "O", "Zn", "Zn", "Zn", "Zn", "Zn", "Yb", "O", "Zn", "Zn", "O", "Yb", "Yb", "O", "O", "Yb", "Yb", "O", "O", "O", "Yb", "Yb", "Yb", "Yb", "Yb", "Yb", "Yb", "Yb"], "cartesian_positions_angstrom": [[-6.64, 5.456, -16.273], [-6.716, 2.834, -14.648], [-4.156, 0.144, -14.686], [-1.645, 2.853, -14.81], [-9.052, 0.095, -14.625], [-1.708, 0.2, -14.833], [-4.155, 2.99, -14.692], [-9.028, 2.98, -14.525], [-6.636, 3.002, -12.521], [-1.76, 2.739, -12.626], [-4.234, 0.413, -12.501], [-9.032, 0.361, -12.435], [-1.805, 0.372, -12.416], [-8.898, 2.643, -12.228], [-4.259, 2.745, -12.242], [-6.498, -0.101, -11.548], [-1.589, 3.257, -10.553], [-9.405, 4.924, -10.137], [-5.078, 3.558, -10.251], [-4.207, 5.296, -9.679], [-6.04, 0.777, -9.496], [-1.84, 0.779, -9.529], [-6.736, 2.649, -9.434], [-9.304, 2.315, -9.249], [-3.52, 2.652, -9.23], [-6.464, 5.273, -7.642], [-9.7, 5.244, -7.574], [-6.49, 3.284, -7.537], [-9.695, 3.235, -7.483], [-3.18, 5.271, -7.4], [-3.289, 3.264, -7.392], [-8.06, 0.63, -6.606], [-1.554, 0.634, -6.48], [-4.871, 0.636, -6.55], [-1.601, 2.621, -6.553], [-8.068, 2.63, -6.538], [-4.938, 2.618, -6.518], [-4.865, 0.009, -4.678], [-4.865, 3.255, -4.661], [-1.613, -0.012, -4.631], [-1.62, 3.241, -4.674], [-8.093, 0.02, -4.712], [-8.095, 3.257, -4.676], [-6.478, 2.62, -3.74], [-6.478, 0.64, -3.74], [-3.239, 2.62, -3.74], [-3.239, 0.64, -3.74], [0.0, 2.62, -3.74], [0.0, 0.64, -3.74], [-3.239, 0.008, -1.87], [-3.239, 3.253, -1.87], [0.0, 0.008, -1.87], [0.0, 3.253, -1.87], [-6.478, 0.008, -1.87], [-6.478, 3.253, -1.87], [-4.858, 2.62, -0.935], [-4.858, 0.64, -0.935], [-1.619, 2.62, -0.935], [-1.619, 0.64, -0.935], [-8.097, 2.62, -0.935], [-8.097, 0.64, -0.935], [-1.619, 0.008, 0.935], [-1.619, 3.253, 0.935], [-8.097, 0.008, 0.935], [-8.097, 3.253, 0.935], [-4.858, 0.008, 0.935], [-4.858, 3.253, 0.935], [-3.239, 2.62, 1.87], [-3.239, 0.64, 1.87], [0.0, 2.62, 1.87], [0.0, 0.64, 1.87], [-6.478, 2.62, 1.87], [-6.478, 0.64, 1.87], [0.0, 0.008, 3.74], [0.0, 3.253, 3.74], [-6.478, 0.008, 3.74], [-6.478, 3.253, 3.74], [-3.239, 0.008, 3.74], [-3.239, 3.253, 3.74], [-1.615, 2.612, 4.67], [-1.625, 0.636, 4.657], [-8.097, 2.626, 4.687], [-8.098, 0.648, 4.651], [-4.862, 2.622, 4.67], [-4.854, 0.641, 4.679], [-8.134, 5.222, 6.496], [-1.666, 5.203, 6.51], [-4.838, 5.245, 6.548], [-1.625, 3.223, 6.569], [-4.89, 3.256, 6.563], [-8.113, 3.242, 6.592], [-9.756, 0.635, 7.368], [-6.503, 0.65, 7.388], [-3.227, 0.624, 7.494], [-3.249, 2.608, 7.45], [-9.726, 2.619, 7.558], [-6.502, 2.609, 7.526], [-0.393, 0.299, 9.29], [-2.954, 0.956, 9.534], [-6.611, 0.034, 9.486], [-6.356, 2.976, 9.542], [-4.27, 3.232, 9.65], [-9.821, 2.941, 10.028], [-4.518, 5.094, 10.25], [-6.972, 2.702, 11.663], [-9.318, 0.224, 11.985], [-7.113, 0.44, 11.655], [-9.373, 2.901, 12.082], [-2.538, 2.919, 12.379], [-4.839, 0.254, 12.388], [-4.861, 2.627, 12.751], [-2.637, -0.104, 12.743], [-1.863, 2.59, 14.538], [-9.367, 2.828, 14.289], [-7.908, 0.199, 16.042], [-5.2, 2.797, 14.974], [-2.059, 0.294, 14.737], [-10.468, 0.206, 18.715], [-7.718, 2.818, 18.412], [-4.535, 0.203, 17.983], [-1.843, 2.837, 16.792]]}}, {"contact_face": "(311)", "contact_strains_percent": [1.7, -1.1], "area_angstrom2": 67.7, "formula": "O73Yb23Zn65", "electron_barrier_eV": -0.1, "hole_barrier_eV": 2.6, "interface_energy_J_per_m2": null, "k_mesh": [4, 4, 1], "largest_force_eV_per_angstrom": 0.097, "relaxation_settled": true, "thickest_mixed_layer_angstrom": 6.9, "contact_atoms": 23, "contact_atoms_over_3.6_angstrom_from_the_semiconductors": 0, "structure_from_the_learned_potential": {"lattice_angstrom": [[-6.478, 0.0, 0.0], [-3.239, -10.451, 0.0], [4.034, 3.389, 34.14]], "species": ["O", "O", "O", "Yb", "Yb", "Yb", "O", "O", "Yb", "O", "O", "Yb", "Yb", "O", "O", "Yb", "O", "Yb", "Yb", "O", "Zn", "Zn", "Zn", "Zn", "Zn", "O", "Zn", "Zn", "Zn", "Zn", "O", "Zn", "O", "Zn", "O", "Zn", "O", "O", "Zn", "O", "O", "O", "Zn", "Zn", "Zn", "Zn", "O", "Zn", "O", "Zn", "O", "Zn", "O", "Zn", "O", "Zn", "O", "Zn", "O", "Zn", "O", "Zn", "O", "Zn", "O", "Zn", "O", "Zn", "O", "Zn", "O", "Zn", "O", "Zn", "O", "Zn", "O", "Zn", "O", "Zn", "O", "Zn", "O", "Zn", "O", "Zn", "O", "Zn", "O", "Zn", "O", "Zn", "O", "Zn", "O", "Zn", "O", "Zn", "O", "Zn", "O", "Zn", "O", "Zn", "O", "Zn", "O", "Zn", "O", "Zn", "Zn", "Zn", "Zn", "O", "O", "O", "O", "O", "Zn", "O", "Zn", "O", "Zn", "O", "Zn", "Zn", "Zn", "O", "Zn", "Zn", "O", "Zn", "O", "Zn", "Zn", "Zn", "O", "Yb", "Yb", "O", "O", "Yb", "Zn", "O", "Yb", "Yb", "O", "O", "Yb", "Yb", "Yb", "O", "O", "Yb", "Yb", "Yb", "O", "O", "Yb", "Yb", "Yb"], "cartesian_positions_angstrom": [[-3.881, -9.644, -15.678], [-5.34, -6.174, -15.11], [-6.23, -2.701, -14.874], [-5.136, -0.478, -14.771], [-4.073, -4.224, -14.77], [-3.057, -7.624, -14.721], [-7.502, -8.814, -14.315], [-2.11, -5.611, -14.118], [-6.284, -6.115, -12.732], [-4.341, -7.821, -12.672], [-4.611, -4.28, -12.464], [-6.184, -9.42, -12.456], [-6.324, -2.573, -12.451], [-4.698, -0.733, -12.435], [-1.382, -0.737, -12.025], [-3.102, -2.458, -11.921], [-1.348, -4.206, -11.751], [-2.935, -5.931, -11.801], [-2.937, -9.416, -11.501], [-7.662, -7.661, -11.38], [-1.484, -1.045, -9.966], [-7.518, -3.985, -9.809], [-4.023, -0.263, -9.672], [-4.914, -4.558, -9.657], [-6.682, -8.129, -9.606], [-6.296, -0.093, -9.441], [-4.364, -7.103, -9.279], [-5.756, -2.213, -9.173], [-3.161, -2.714, -9.009], [-6.53, -5.218, -7.687], [-6.565, -7.245, -7.712], [-3.204, -5.126, -7.612], [-3.348, -7.142, -7.565], [-3.238, -10.405, -7.447], [-6.368, -1.946, -7.318], [-3.229, -0.019, -7.243], [-3.181, -1.973, -7.184], [-4.894, -4.668, -6.592], [-8.178, -7.75, -6.64], [-1.599, -4.663, -6.556], [-4.836, -9.754, -6.54], [-8.11, -9.742, -6.541], [-4.962, -7.768, -6.562], [-1.486, -2.682, -6.466], [-4.83, -2.712, -6.384], [-1.618, -5.245, -4.653], [-8.102, -7.224, -4.734], [-4.86, -5.231, -4.668], [-4.87, -7.21, -4.7], [-8.105, -10.419, -4.649], [-4.857, -1.942, -4.607], [-4.85, -10.443, -4.638], [-1.608, -1.964, -4.645], [-3.239, -7.831, -3.74], [-3.239, -9.811, -3.74], [-6.478, -7.831, -3.74], [-6.478, -9.811, -3.74], [-6.478, -2.605, -3.74], [-6.478, -4.585, -3.74], [-3.239, -2.605, -3.74], [-3.239, -4.585, -3.74], [-6.478, -5.218, -1.87], [-6.478, -7.198, -1.87], [-3.239, -5.218, -1.87], [-3.239, -7.198, -1.87], [-6.478, -10.444, -1.87], [-3.239, -1.973, -1.87], [-3.239, -10.444, -1.87], [-6.478, -1.973, -1.87], [-8.097, -7.831, -0.935], [-8.097, -9.811, -0.935], [-4.858, -7.831, -0.935], [-4.858, -9.811, -0.935], [-4.858, -2.605, -0.935], [-4.858, -4.585, -0.935], [-1.619, -2.605, -0.935], [-1.619, -4.585, -0.935], [-4.858, -5.218, 0.935], [-4.858, -7.198, 0.935], [-1.619, -5.218, 0.935], [-8.097, -7.198, 0.935], [-4.858, -10.444, 0.935], [-1.619, -1.973, 0.935], [-8.097, -10.444, 0.935], [-4.858, -1.973, 0.935], [-6.478, -7.831, 1.87], [-6.478, -9.811, 1.87], [-3.239, -7.831, 1.87], [-3.239, -9.811, 1.87], [-3.239, -2.605, 1.87], [-3.239, -4.585, 1.87], [-6.478, -2.605, 1.87], [-6.478, -4.585, 1.87], [-3.239, -5.218, 3.74], [-3.239, -7.198, 3.74], [-6.478, -5.218, 3.74], [-6.478, -7.198, 3.74], [-3.239, -10.444, 3.74], [-6.478, -1.973, 3.74], [-6.478, -10.444, 3.74], [-3.239, -1.973, 3.74], [-4.861, -7.817, 4.655], [-4.857, -9.791, 4.643], [-8.095, -7.821, 4.653], [-8.099, -9.801, 4.668], [-1.622, -2.631, 4.641], [-1.616, -4.61, 4.712], [-4.854, -2.61, 4.644], [-4.86, -4.592, 4.684], [-1.597, -0.036, 6.443], [-4.882, -0.01, 6.492], [-4.862, -5.207, 6.527], [-8.084, -5.211, 6.581], [-4.831, -1.995, 6.539], [-8.091, -7.204, 6.566], [-1.634, -2.019, 6.546], [-4.876, -7.196, 6.577], [-6.447, -9.806, 7.382], [-6.463, -2.626, 7.418], [-3.279, -9.818, 7.438], [-3.244, -7.802, 7.43], [-3.245, -4.631, 7.498], [-6.485, -7.811, 7.476], [-6.458, -4.62, 7.54], [-3.24, -2.654, 7.559], [-3.141, -0.507, 8.932], [-6.361, -0.174, 9.31], [-6.4, -2.112, 9.36], [-3.606, -4.962, 9.448], [-6.185, -4.829, 9.495], [-3.17, -7.191, 9.485], [-8.183, -8.773, 9.516], [-6.629, -7.554, 9.576], [-4.81, -8.136, 9.823], [-4.388, -2.454, 10.097], [-1.552, -3.004, 10.139], [-4.823, -10.016, 10.349], [-8.014, -6.568, 11.396], [-6.8, -10.257, 11.617], [-4.648, -1.867, 12.108], [-8.68, -8.813, 12.268], [-5.284, -4.257, 12.524], [-1.93, -3.202, 12.507], [-3.383, -5.65, 12.542], [-6.674, -0.503, 12.512], [-4.472, -7.674, 12.959], [-6.604, -6.469, 13.521], [-5.558, -9.866, 13.559], [-2.209, -5.409, 14.51], [-7.75, -8.631, 14.465], [-3.522, -1.47, 14.476], [-5.683, -0.367, 14.783], [-3.42, -7.474, 15.046], [-5.413, -6.228, 16.065], [-6.633, -2.387, 15.906], [-4.362, -9.568, 15.842], [-2.079, -1.172, 16.266], [-6.3, -8.361, 16.228], [-7.29, -8.456, 18.268], [-1.971, -4.906, 18.188], [-3.146, -1.435, 18.283]]}, "structure_relaxed_in_r2scan": {"lattice_angstrom": [[-6.478, 0.0, 0.0], [-3.239, -10.451, 0.0], [4.451, 3.32, 33.121]], "species": ["O", "O", "O", "Yb", "Yb", "Yb", "O", "O", "Yb", "O", "O", "Yb", "Yb", "O", "O", "Yb", "O", "Yb", "Yb", "O", "Zn", "Zn", "Zn", "Zn", "Zn", "O", "Zn", "Zn", "Zn", "Zn", "O", "Zn", "O", "Zn", "O", "Zn", "O", "O", "Zn", "O", "O", "O", "Zn", "Zn", "Zn", "Zn", "O", "Zn", "O", "Zn", "O", "Zn", "O", "Zn", "O", "Zn", "O", "Zn", "O", "Zn", "O", "Zn", "O", "Zn", "O", "Zn", "O", "Zn", "O", "Zn", "O", "Zn", "O", "Zn", "O", "Zn", "O", "Zn", "O", "Zn", "O", "Zn", "O", "Zn", "O", "Zn", "O", "Zn", "O", "Zn", "O", "Zn", "O", "Zn", "O", "Zn", "O", "Zn", "O", "Zn", "O", "Zn", "O", "Zn", "O", "Zn", "O", "Zn", "O", "Zn", "Zn", "Zn", "Zn", "O", "O", "O", "O", "O", "Zn", "O", "Zn", "O", "Zn", "O", "Zn", "Zn", "Zn", "O", "Zn", "Zn", "O", "Zn", "O", "Zn", "Zn", "Zn", "O", "Yb", "Yb", "O", "O", "Yb", "Zn", "O", "Yb", "Yb", "O", "O", "Yb", "Yb", "Yb", "O", "O", "Yb", "Yb", "Yb", "O", "O", "Yb", "Yb", "Yb"], "cartesian_positions_angstrom": [[-2.835, -9.424, -15.107], [-5.961, -6.03, -14.38], [-5.977, -2.46, -14.617], [-4.493, -0.592, -14.661], [-4.401, -4.328, -14.596], [-1.147, -7.698, -14.713], [-6.055, -9.435, -14.451], [-2.766, -5.968, -14.473], [-5.95, -6.053, -11.96], [-4.363, -7.8, -12.451], [-4.363, -4.232, -12.403], [-6.087, -9.435, -12.148], [-6.013, -2.51, -12.25], [-4.478, -0.654, -12.455], [-1.17, -0.717, -12.352], [-2.783, -2.488, -12.051], [-1.126, -4.228, -12.438], [-2.696, -5.97, -12.173], [-2.87, -9.407, -11.719], [-7.701, -7.738, -12.48], [-1.094, -1.277, -9.91], [-7.973, -4.114, -9.669], [-4.356, 0.138, -9.55], [-3.987, -4.467, -9.789], [-6.44, -8.004, -9.343], [-6.378, 0.288, -9.605], [-4.044, -6.92, -9.404], [-5.855, -2.984, -9.169], [-3.373, -2.152, -9.218], [-6.487, -5.172, -7.729], [-6.515, -7.173, -7.537], [-3.239, -5.133, -7.419], [-3.324, -7.137, -7.546], [-3.223, -10.41, -7.561], [-6.388, -1.948, -7.438], [-3.228, -0.015, -7.322], [-3.18, -1.972, -7.239], [-4.921, -4.618, -6.532], [-8.162, -7.758, -6.618], [-1.582, -4.618, -6.543], [-4.821, -9.776, -6.581], [-8.127, -9.75, -6.552], [-4.903, -7.782, -6.55], [-1.497, -2.639, -6.51], [-4.837, -2.644, -6.439], [-1.61, -5.233, -4.667], [-8.104, -7.213, -4.707], [-4.869, -5.23, -4.663], [-4.862, -7.21, -4.676], [-8.107, -10.417, -4.674], [-4.859, -1.941, -4.618], [-4.848, -10.44, -4.677], [-1.607, -1.962, -4.652], [-3.239, -7.831, -3.74], [-3.239, -9.811, -3.74], [-6.478, -7.831, -3.74], [-6.478, -9.811, -3.74], [-6.478, -2.605, -3.74], [-6.478, -4.585, -3.74], [-3.239, -2.605, -3.74], [-3.239, -4.585, -3.74], [-6.478, -5.218, -1.87], [-6.478, -7.198, -1.87], [-3.239, -5.218, -1.87], [-3.239, -7.198, -1.87], [-6.478, -10.444, -1.87], [-3.239, -1.973, -1.87], [-3.239, -10.444, -1.87], [-6.478, -1.973, -1.87], [-8.097, -7.831, -0.935], [-8.097, -9.811, -0.935], [-4.858, -7.831, -0.935], [-4.858, -9.811, -0.935], [-4.858, -2.605, -0.935], [-4.858, -4.585, -0.935], [-1.619, -2.605, -0.935], [-1.619, -4.585, -0.935], [-4.858, -5.218, 0.935], [-4.858, -7.198, 0.935], [-1.619, -5.218, 0.935], [-8.097, -7.198, 0.935], [-4.858, -10.444, 0.935], [-1.619, -1.973, 0.935], [-8.097, -10.444, 0.935], [-4.858, -1.973, 0.935], [-6.478, -7.831, 1.87], [-6.478, -9.811, 1.87], [-3.239, -7.831, 1.87], [-3.239, -9.811, 1.87], [-3.239, -2.605, 1.87], [-3.239, -4.585, 1.87], [-6.478, -2.605, 1.87], [-6.478, -4.585, 1.87], [-3.239, -5.218, 3.74], [-3.239, -7.198, 3.74], [-6.478, -5.218, 3.74], [-6.478, -7.198, 3.74], [-3.239, -10.444, 3.74], [-6.478, -1.973, 3.74], [-6.478, -10.444, 3.74], [-3.239, -1.973, 3.74], [-4.856, -7.791, 4.707], [-4.857, -9.771, 4.604], [-8.094, -7.807, 4.701], [-8.107, -9.785, 4.624], [-1.624, -2.624, 4.673], [-1.61, -4.6, 4.7], [-4.855, -2.629, 4.645], [-4.856, -4.605, 4.68], [-1.654, 0.021, 6.415], [-4.956, -0.015, 6.454], [-4.781, -5.218, 6.549], [-8.062, -5.204, 6.597], [-4.917, -1.992, 6.502], [-8.103, -7.186, 6.599], [-1.642, -1.972, 6.555], [-4.802, -7.204, 6.62], [-6.544, -9.69, 7.193], [-6.494, -2.746, 7.42], [-3.301, -9.887, 7.433], [-3.197, -7.875, 7.554], [-3.19, -4.445, 7.421], [-6.478, -7.726, 7.573], [-6.404, -4.704, 7.548], [-3.29, -2.418, 7.566], [-3.196, -0.057, 8.949], [-7.264, -0.4, 9.09], [-6.552, -2.172, 9.331], [-3.375, -4.375, 9.36], [-5.887, -5.271, 9.471], [-3.006, -7.8, 9.558], [-8.475, -9.437, 9.897], [-6.304, -7.251, 9.549], [-4.835, -8.56, 9.942], [-4.661, -1.78, 9.799], [-1.061, -3.503, 10.535], [-4.607, -9.146, 11.844], [-8.142, -6.836, 11.144], [-6.443, -10.364, 11.901], [-4.62, -1.672, 12.08], [-8.15, -8.958, 12.139], [-4.386, -3.873, 12.011], [-1.66, -2.862, 12.838], [-3.302, -5.825, 12.425], [-6.358, -0.268, 12.498], [-4.803, -7.328, 12.934], [-6.86, -6.685, 13.72], [-6.254, -10.051, 14.081], [-2.186, -5.511, 14.257], [-7.875, -8.602, 14.56], [-3.888, -1.51, 14.689], [-6.043, -0.386, 14.728], [-3.637, -7.444, 14.899], [-5.4, -6.21, 15.724], [-7.098, -2.31, 15.444], [-4.784, -9.594, 15.679], [-2.291, -1.197, 16.269], [-6.398, -8.085, 16.22], [-6.475, -7.844, 18.402], [0.044, -4.396, 18.497], [-3.082, -1.067, 18.356]]}}], "notes_on_the_results": {"why_null": "Values of interface_energy_J_per_m2 and interface_energy_with_no_reservoir_J_per_m2 that aren't known to be sound are left out.", "notes": ["in cells 1, 2 and 3 one or more of the contact's atoms have at least four O neighbours, as in their oxide, which the mixed layer's thickness can miss; the barrier is that of this reacted interface", "in cells 1 and 3 the two interfaces together hold much more O than the semiconductor's formula gives, as the search could add and remove atoms; a real contact with less O to draw on could have another barrier", "in cells 1 and 3 none of the contact's atoms is clear of the semiconductor's, so the Fermi level is the reacted layer's, which needn't be a metal", "at electron barriers under 0.37 eV the Fermi level is inside r²SCAN's own conduction band, whose electrons may hold the barrier up", "in all of its cells the two crystals have mixed, so the interface isn't abrupt: the barrier there is that of the mixed layer found, and not of the contact's own crystal and face, and the interface energy includes the heat of that reaction, as far as this thin cell and short search let it go", "the search could add or remove atoms at the chemical potentials given, as if from a reservoir", "in cell 3 the thin contact has sheared, changed its structure or lost its order, as most atoms in its middle have left its crystal's sites, and the interface energy includes what that gained", "the learned potential has this contact's own cell up to 9% from r²SCAN's, so its choice of cells, and the strain energy that the interface energy rests on, are less sure"]}, "run_times": ["structure search with the learned potential PET-MAD, 3 runs (76 to 161 atoms): 227 to 468 s each on 16 vCPUs (AMD EPYC, Intel Xeon).", "r²SCAN relaxation in our DFT code, 3 runs (76 to 161 atoms): 564 to 4,347 s each on 16 vCPUs (AMD EPYC, Intel Xeon).", "r²SCAN single point in our DFT code (121 atoms): 1,964 s on 16 vCPUs (Intel Xeon).", "r²SCAN relaxation of a contact's cell in our DFT code, 3 runs (76 to 161 atoms): 167 to 691 s each on 16 vCPUs (AMD EPYC, Intel Xeon).", "r²SCAN single point of a contact's cell in our DFT code (76 atoms): 56 s on 16 vCPUs (AMD EPYC).", "r²SCAN single point of the bulk semiconductor in our DFT code (4 atoms): 3 s on 16 vCPUs (AMD EPYC).", "r²SCAN single points of the bulk references in our DFT code, 4 runs (1 to 4 atoms): 3 to 8 s each on 8 vCPUs (AMD EPYC, Intel Xeon).", "r²SCAN single point of a contact's cell in our DFT code (161 atoms): 105 s on 32 vCPUs (AMD EPYC)."]}